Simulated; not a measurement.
{"formula": "CaVF4", "space_group": "I4_1md", "property": "band gap", "method": {"name": "HSE06, without phonons or spin–orbit coupling", "program": "dft", "known_error": "In our tests on 44 magnetic insulators of 3d metals, HSE06 missed the measured gap, mostly an edge of absorption, by 0.7 eV on average, and was usually too wide."}, "notes": ["Excitations within a partly filled d shell can absorb light far below this gap.", "Coordinates of k are in the reciprocal axes of the conventional cell.", "The remaining notes are on the crystal's structure and ground state.", "r²SCAN+U can choose the wrong magnetic order, or give one to a crystal that really has none."], "caution": "The crystal's structure or ground state is in some doubt; see the notes after the results.", "structure": {"cell": {"a": 7.058, "c": 6.789}, "sites": [["Ca", "4a", 0, 0, 0], ["V", "4a", 0, 0, 0.4988], ["F", "8b", 0, 0.1893, 0.2655], ["F", "8b", 0, 0.1988, 0.736]], "relaxed_in": "r²SCAN+U (U = 1 eV on V)", "starting_structure": "a calculated one from the Alexandria database"}, "values": {"band_gap_eV": 3.43, "gap_type": "direct", "valence_top_at": "Γ", "conduction_bottom_at": "Γ", "least_direct_gap_eV": 3.43, "sizes_of_the_largest_moments_within_atomic_spheres_μB": {"V": 2.28}}, "ground_state": {"method": "r²SCAN+U", "program": "dft", "energy_above_hull_meV_per_atom": 55, "band_gap_eV": 2.39, "magnetic_order": "ferromagnetic", "kind_of_order_is_decided_in_this_method": false}, "notes_on_the_results": {"notes": ["Both edges belong to the majority spin.", "The valence bands are as high at a point near k = (0.17, 0.17, 0), to within 0.01 eV.", "The remaining notes are on the crystal's structure and ground state.", "The crystal's relaxation began in space group Fdd2 with 12 atoms in the primitive cell, and ended within 0.03 Å of the higher symmetry of space group I4_1md.", "The magnetic order is undecided, since the lowest states are too close to rank with confidence.", "The gap depends on the order: in r²SCAN+U and on the same k-points, another state, with opposed spins and no net moment, has a gap that is 0.20 eV wider."]}, "run_times": {"this_property": ["HSE06 single point with band energies (12 atoms, 45 k-points, bands at 6 k-points, spin-polarised): 61 s on 16 vCPUs (AMD EPYC)."]}}